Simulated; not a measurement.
{"formula": "HfZr2Zn2", "space_group": "P4/mbm", "property": "Bader charges", "method": {"name": "r²SCAN, with Bader's analysis of the density", "program": "our DFT code", "known_error": "In our tests on over 100 crystals, our DFT code's and VASP's mean charges of an element differed by 0.01 e in the median, and by about 0.3 e at most, in perchlorates, where our DFT code's match a calculation with all the electrons."}, "notes": ["A Bader charge is not an oxidation state: in a salt it's usually smaller, and in an alloy it also counts how the atoms share the space.", "Our own script averages the atoms' charges, and gives any maximum of the density on a bond between two like atoms of a non-metal or metalloid to those atoms.", "Electrons between the atoms, as in an electride, count as an atom's unless the density has a maximum there.", "The values leave out spin–orbit coupling."], "caution": "The crystal's structure or ground state is in some doubt; see the notes after the results.", "values": {"mean_charges_e": {"Hf": 0.49, "Zr": 1.13, "Zn": -1.37}, "mean_basin_volumes_Å3": {"Hf": 21.8, "Zr": 17.1, "Zn": 20.8}}, "structure": {"cell": {"a": 7.568, "c": 3.409}, "sites": [["Hf", "2a", 0, 0, 0], ["Zr", "4h", 0.1772, 0.6772, 0.5], ["Zn", "4g", 0.3797, 0.8797, 0]], "relaxed_in": "r²SCAN", "starting_structure": "a calculated one from the Alexandria database"}, "ground_state": {"method": "r²SCAN", "program": "our DFT code", "energy_above_hull_meV_per_atom": 75, "magnetic_order": "ferromagnetic", "kind_of_order_is_decided_in_this_method": false}, "notes_on_the_results": {"notes": ["The remaining notes are on the crystal's structure and ground state.", "The magnetic order is undecided, since the lowest states are too close to rank with confidence. DFT often gives a metal weak moments that the real one lacks, so this one's may not be real."]}, "run_times": {"this_property": ["Our DFT code, r²SCAN single point with Bader charges, 2 runs (10 atoms, 450 k-points, spin-polarised): 28 to 47 s each on 16 vCPUs."]}}